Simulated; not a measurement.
{"formula": "InWO4F", "space_group": "C2/m", "property": "phonon spectrum", "method": {"name": "harmonic phonons by finite displacements in r²SCAN", "program": "Our DFT code for the forces and phonopy 4.13 for the interpolation, with our own scripts for the force constants and sums", "known_error": "In our tests of r²SCAN, 11 of 136 crystals with a measured structure had an imaginary mode, and in 7 crystals whose lowest mode was at 20i to 73i cm⁻¹, VASP's lay within 9 cm⁻¹ of it."}, "notes": ["The LO–TO splitting is from Born charges and ε∞ found by perturbation theory in our DFT code with r²SCAN.", "The optical frequencies at Γ are without the shift of the longitudinal modes.", "The zone's boundary is listed only where a wave doubles the cell.", "A negative frequency is an imaginary one.", "Wavevectors q are in the reciprocal axes of the conventional cell.", "The values leave out spin–orbit coupling.", "The remaining notes are on the crystal's structure and ground state.", "In a wide-gap oxide of Ti, V, Nb, Ta, Mo or W, the gap in r²SCAN is typically 0 to 15% below the measured edge of absorption, by our tests."], "caution": "Some of these results are doubtful; see the notes after them.", "structure": {"cell": {"a": 9.167, "b": 7.122, "c": 8.353, "beta": 118.08}, "sites": [["In", "4i", 0.1784, 0, 0.1911], ["W", "4i", 0.3625, 0, 0.7041], ["O", "4i", 0.2254, 0, 0.4672], ["O", "4i", 0.4315, 0, 0.2611], ["O", "8j", 0.1724, 0.2976, 0.1953], ["F", "4i", 0.0816, 0, 0.9074]], "relaxed_in": "r²SCAN", "starting_structure": "a calculated one from the Alexandria database"}, "values": {"has_imaginary_modes": null, "highest_frequency_cm-1": 1031, "optical_frequencies_at_gamma_cm-1": [15, 47, 53, 71, 83, 96, 122, 128, 155, 164, 165, 176, 177, 186, 219, 271, 272, 278, 308, 309, 318, 328, 329, 331, 345, 346, 352, 373, 376, 418, 433, 844, 853, 866, 876, 880, 929, 1018, 1028], "highest_longitudinal_frequency_at_gamma_cm-1": 1029, "frequencies_at_zone_boundary_cm-1": {"q = (0, 0, 1/2)": [6, 20, 35, 39, 71, 74, 79, 84, 85, 96, 131, 142, 161, 168, 182, 189, 191, 223, 269, 277, 292, 295, 299, 323, 328, 330, 333, 345, 346, 348, 376, 389, 433, 463, 844, 855, 867, 875, 881, 988, 1021, 1027], "q = (1/2, 1/2, 1/2)": [32, 46, 48, 68, 88, 94, 110, 110, 124, 130, 138, 152, 167, 169, 176, 178, 213, 223, 227, 241, 282, 297, 300, 306, 322, 324, 333, 335, 364, 373, 386, 402, 412, 432, 836, 846, 867, 870, 958, 969, 1021, 1026], "q = (1, 0, 1/2)": [32, 35, 46, 70, 76, 77, 89, 90, 135, 139, 146, 153, 162, 166, 189, 191, 192, 219, 263, 269, 280, 296, 297, 299, 318, 326, 335, 343, 360, 368, 373, 379, 419, 430, 845, 863, 873, 885, 959, 967, 1010, 1016], "q = (1/2, 1/2, 0)": [40, 48, 66, 76, 80, 92, 92, 121, 121, 134, 136, 151, 163, 172, 182, 186, 209, 215, 233, 234, 278, 300, 310, 311, 315, 315, 336, 347, 358, 363, 384, 399, 417, 432, 842, 851, 865, 868, 939, 985, 1022, 1023], "q = (1, 0, 0)": [50, 53, 59, 63, 71, 76, 86, 108, 123, 128, 149, 153, 159, 164, 170, 188, 192, 243, 262, 275, 278, 279, 301, 301, 315, 325, 346, 348, 350, 360, 375, 387, 423, 430, 844, 864, 872, 886, 959, 967, 1013, 1014]}, "dispersion_cm-1": {"(ζ, 0, 0)": {"ζ = 0": [0, 0, 0, 15, 47, 53, 71, 83, 96, 122, 128, 155, 164, 174, 177, 186, 186, 219, 271, 272, 285, 308, 309, 318, 328, 331, 335, 345, 350, 352, 373, 377, 433, 444, 844, 866, 876, 880, 887, 971, 1028, 1029], "ζ = 1/6*": [-7, 13, 20, 27, 48, 56, 78, 83, 97, 115, 134, 155, 165, 166, 178, 187, 193, 217, 271, 272, 283, 307, 308, 318, 327, 330, 338, 345, 348, 353, 371, 379, 433, 443, 844, 865, 874, 882, 891, 972, 1025, 1031], "ζ = 1/2*": [19, 44, 52, 59, 62, 69, 81, 92, 107, 113, 140, 155, 156, 165, 182, 189, 190, 223, 267, 272, 278, 299, 304, 313, 320, 333, 340, 347, 350, 358, 367, 387, 430, 433, 844, 865, 871, 886, 917, 974, 1017, 1027], "ζ = 1": [50, 53, 59, 63, 71, 76, 86, 108, 123, 128, 149, 153, 159, 164, 170, 188, 192, 243, 262, 275, 278, 279, 301, 301, 315, 325, 346, 348, 350, 360, 375, 387, 423, 430, 844, 864, 872, 886, 959, 967, 1013, 1014]}, "(0, ζ, 0)": {"ζ = 0": [0, 0, 0, 15, 47, 53, 71, 83, 96, 122, 128, 155, 165, 176, 176, 177, 206, 219, 272, 274, 279, 309, 318, 320, 329, 331, 345, 346, 349, 352, 373, 376, 418, 433, 844, 853, 866, 876, 929, 982, 1018, 1028], "ζ = 1/12*": [-9, 8, 23, 29, 49, 53, 73, 83, 98, 123, 127, 155, 165, 173, 176, 178, 207, 219, 270, 272, 278, 309, 317, 319, 329, 330, 342, 345, 348, 357, 374, 377, 418, 433, 844, 852, 865, 875, 930, 982, 1018, 1028], "ζ = 1/2*": [40, 45, 66, 68, 82, 91, 105, 109, 126, 132, 148, 151, 161, 173, 175, 183, 209, 225, 225, 248, 276, 301, 304, 311, 313, 327, 333, 343, 355, 364, 393, 395, 411, 433, 837, 852, 867, 870, 954, 979, 1017, 1022], "ζ = 1": [50, 53, 59, 63, 71, 76, 86, 108, 123, 128, 149, 153, 159, 164, 170, 188, 192, 243, 262, 275, 278, 279, 301, 301, 315, 325, 346, 348, 350, 360, 375, 387, 423, 430, 844, 864, 872, 886, 959, 967, 1013, 1014]}, "(0, 0, ζ)": {"ζ = 0": [0, 0, 0, 15, 47, 53, 71, 83, 96, 125, 128, 155, 164, 172, 177, 182, 186, 219, 271, 272, 288, 308, 309, 318, 328, 329, 331, 345, 348, 352, 373, 378, 433, 468, 844, 856, 866, 876, 880, 988, 1019, 1028], "ζ = 1/6*": [-9, 7, 27, 27, 53, 53, 71, 84, 93, 121, 128, 151, 166, 168, 180, 184, 188, 219, 271, 273, 288, 303, 308, 322, 328, 328, 332, 345, 347, 350, 375, 379, 433, 467, 844, 856, 866, 876, 881, 988, 1020, 1028], "ζ = 1/4*": [-8, 12, 32, 35, 57, 59, 72, 84, 90, 114, 129, 148, 165, 167, 182, 186, 189, 220, 270, 274, 289, 299, 306, 323, 327, 329, 333, 345, 346, 349, 376, 382, 433, 465, 844, 855, 866, 876, 881, 988, 1020, 1027], "ζ = 1/2": [6, 20, 35, 39, 71, 74, 79, 84, 85, 96, 131, 142, 161, 168, 182, 189, 191, 223, 269, 277, 292, 295, 299, 323, 328, 330, 333, 345, 346, 348, 376, 389, 433, 463, 844, 855, 867, 875, 881, 988, 1021, 1027]}}, "density_of_states": {"bin_width_cm-1": 100, "percent_of_modes": [17, 21, 14, 23, 5, 0, 0, 0, 10, 5, 5], "percent_imaginary": "<0.1"}, "mean_frequency_cm-1": null, "zero_point_energy_meV_per_atom": null, "vibrational_entropy_J_per_K_mol_atoms": null, "isochoric_heat_capacity_J_per_K_mol_atoms": null}, "ground_state": {"method": "r²SCAN", "program": "our DFT code", "energy_above_hull_meV_per_atom": 29, "magnetic_order": "none"}, "notes_on_the_results": {"notes": ["The force constants are from frozen waves at 6 distinct wavevectors, on a superlattice that is at least 11 Å across. One more wave was calculated, where the interpolation was imaginary. One further wave was calculated apart, and the interpolation doesn't use it.", "It isn't settled whether any mode is imaginary. The lowest calculated mode is 10i cm⁻¹ at q = (0, 0, 1/5). That mode's stiffness is within the calculation's noise of zero. It has 45% of its kinetic energy on W, 28% on O and 25% on In, and moves the atoms mostly along b. O moves furthest.", "The sums over the modes don't count as values, since they need every mode to be real, which is in doubt. With every imaginary mode taken as a real one of the same size, the sums over the zone give a mean frequency of 356 cm⁻¹, a zero-point energy of 66.2 meV per atom, and at 298 K an entropy of 24.4 and a heat capacity of 19.1 J/(K·mol of atoms). The lowest gap in the spectrum runs from 404 to 411 cm⁻¹.", "The dispersion's lines are in the reciprocal axes of the conventional cell, and run from Γ up to the wave that doubles the primitive cell. A point with * is interpolated, which is least sure for the lowest branches, and can make a real mode imaginary. At ζ = 0 the longitudinal modes have their shift for that direction. Here the interpolation may well make the lowest modes too soft."]}, "run_times": {"this_property": ["Our DFT code, r²SCAN single point, 29 runs (14 atoms): from 13 s (72 k-points) to 35 s (4×4×4 k-mesh) on 4 vCPUs (Intel Xeon), summing to 12 min.", "Our DFT code, r²SCAN single point, 107 runs: from 6 s (28 atoms, 32 k-points) to 67 s (70 atoms, 15 k-points) on 16 vCPUs, summing to 37 min.", "Our DFT code, r²SCAN DFPT permittivity and Born charges with their ground state (14 atoms, 45 k-points, further k-points of its own for the field's response): 19 s on 16 vCPUs (Intel Xeon).", "phonopy, phonon spectrum and thermal properties from given force constants (14 atoms): 5 s on 4 vCPUs (AMD EPYC).", "phonopy, phonon density of states from given force constants (14 atoms): 3 s on 4 vCPUs (AMD EPYC).", "phonopy, phonon dispersion from given force constants (14 atoms): 1 s on 4 vCPUs (AMD EPYC).", "Together these used 11 vCPU-hours."]}}